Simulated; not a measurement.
{"step": "CH3CHOH* → CH3CHO* + H*", "face": "Rh(111)", "about": "Part of a network of reactions for the thermal atomic layer deposition of Rh on itself. The slab was cut from the crystal at rev-vdW-DF2's lattice (a = 3.811 Å), and is 6.6 Å thick, with its lowest 50% of atoms held. In rev-vdW-DF2's tests of this slab with Cl, CO and an adatom, a finer k-mesh than the energies' moved an energy of adsorption by up to 0.01 eV (0.6%), a wider cell (where the site was the same) by 0.04 eV (2.1%), and more held layers by 0.06 eV (3.0%), where the percentages are of those energies' mean size. The clean slab has no moment in rev-vdW-DF2, but r²SCAN+rVV10 has a magnetic state that is 3 meV an atom lower, which isn't used.", "method": "Plane-wave PAW DFT in our DFT code. rev-vdW-DF2 made the structures and vibrations, from starts that learned potentials proposed, and r²SCAN+rVV10, optB88-vdW and RPBE are single points on those structures. optB88-vdW is close kin to rev-vdW-DF2, so their agreement shows little, and RPBE has no dispersion, so it binds large fragments too weakly. A star marks what is adsorbed. Each fragment is alone in its cell on a clean face, where a film that grows is crowded and rough. Energies are electronic, with no zero-point energy unless they say so. The slab is Rh64, with its lowest 32 atoms held, in a cell of 1.01 nm² by 25 Å, with a dipole correction. Its k-mesh is 2×2 shifted for structures and 3×3 shifted for energies, which are extrapolated from a Gaussian smearing of 0.2 eV. Each energy had a search for lower electronic states. rev-vdW-DF2's also tested for a magnet, and the other methods have spin only where it found one. Wavenumbers are with the slab held still, so by the reduced mass the stretch of a bond to one of its atoms is too low, by up to about half where that atom is much the lighter. Reactants and products are each at their lowest found, and apart, from runs that aren't among those timed here. Atoms count as bonded within 1.22 times the sum of their covalent radii plus 0.1 Å, and hollows of different stacking aren't told apart.", "search": "The learned potential PET-MAD began 18 scans and 40 guesses with the bonds half made, and refined the lowest, which it also tried at 24 other places. Another learned potential climbed from 32 copies of the lowest tops. DFT tried 3 of the lowest paths, and a lower one may exist. Moves between sites and conformers are taken to be faster than the step. One calculator jumped between all these structures, which is the likely cause of any warning on its trajectory's energy.", "known_errors": ["Against 15 barriers of small molecules on Ru, Rh, Ir and NiAl, derived from measurements (three are those of functionals that match molecular beams, one of them RPBE), the mean absolute error was 0.41 eV (46% of the mean size) in rev-vdW-DF2, 0.50 (55%) in r²SCAN+rVV10, 0.35 (39%) in optB88-vdW and 0.16 (18%) in RPBE. On average rev-vdW-DF2 put the 7 from the gas 0.56 eV (77%) too low, the 5 splittings on the surface 0.29 eV (31%) too low and the 3 recombinations 0.28 eV (22%) too high. In rev-vdW-DF2, 29 differences between them of over 0.2 eV (0.87 on average) were 58% off, and 86% had the right sign. So rev-vdW-DF2 missed our pass mark (0.2 eV and 25%, with differences under 50% off and 85% right in sign). RPBE met it. Trends between faces are barely tested. No measured case had a halogen, a precursor or a large ligand, or was on Mo or a silicide.", "A random 162 steps were searched again on PET-MAD alone, about three times as hard and from another seed. In rev-vdW-DF2 its top was over 0.1 eV lower (about 14% of a typical barrier) in 24, and that much higher in 11. Only 10 of the lower ones were converged saddles that lead to the products, and those were at most 0.5 eV lower.", "As a test of the program alone, VASP made r²SCAN+rVV10 single points on the same structures for 1099 steps of smaller fragments without spin. Its barriers differed from our DFT code's by a mean 0.004 eV (0.6% of their mean size), and by at most 0.03."], "outcome": "The top is a saddle that was converged on DFT's forces, with a negative curvature along its mode. DFT relaxations from its two sides gave the structures before and after it. Those could stop at 0.05 eV/Å, so either may be a shelf and no true minimum.", "top_above_the_reactants_eV": {"rev-vdW-DF2": 0.69, "r²SCAN+rVV10": 0.77, "optB88-vdW": 0.73, "RPBE": 0.77, "range": "0.08 eV, 11% of their mean size (0.08 eV without RPBE)"}, "reaction_energy_eV": {"rev-vdW-DF2": -0.27, "r²SCAN+rVV10": -0.34, "optB88-vdW": -0.22, "RPBE": -0.12, "range": "0.22 eV, 93% of their mean size (0.12 eV without RPBE)", "signs": "agree"}, "rates": {"about": "By transition-state theory, at kT/h over the highest in free energy of the top and the two sides, with no tunnelling, diffusion or count of equivalent paths. Where two fragments meet, a constant is per site, and is to be multiplied by both coverages. The adsorbate's atoms vibrate harmonically on a rigid slab, with imaginary modes and those under 50 cm⁻¹ raised to that, which understates the entropy of what is loosely bound.", "°C": [200, 300, 400], "forward": {"rev-vdW-DF2_zero_point_change_to_the_top_eV": -0.22, "rev-vdW-DF2_prefactor_over_the_top_at_300_°C_per_s": "5.6e+12", "log10_rate_constant_per_s": {"rev-vdW-DF2": [7.6, 8.6, 9.3], "r²SCAN+rVV10": [6.8, 7.9, 8.7], "optB88-vdW": [7.2, 8.2, 9.0], "RPBE": [6.8, 7.9, 8.7], "range": [0.8, 0.7, 0.6], "range_without_RPBE": [0.8, 0.7, 0.6]}}, "backward": {"rev-vdW-DF2_zero_point_change_to_the_top_eV": -0.06, "rev-vdW-DF2_prefactor_over_the_top_at_300_°C_per_s": "1.7e+13", "log10_rate_constant_per_s": {"rev-vdW-DF2": [3.6, 5.3, 6.6], "r²SCAN+rVV10": [2.0, 4.0, 5.4], "optB88-vdW": [3.6, 5.4, 6.6], "RPBE": [4.3, 5.9, 7.1], "range": [2.3, 1.9, 1.7], "range_without_RPBE": [1.6, 1.4, 1.2]}}}, "in_rev-vdW-DF2": {"apart": {"CH3CHOH*": "C to 1 Rh; O to 1 Rh", "CH3CHO*": "C to 1 Rh; O to 2 Rh", "H*": "H to 3 Rh"}, "along_the_path": {"before": {"eV_against_the_top_on_the_structures_mesh": -0.69, "parting_O7–H8_Å": 0.98, "bonded": "C to 1 Rh; O to 1 Rh"}, "top": {"eV_against_the_top_on_the_structures_mesh": 0.0, "parting_O7–H8_Å": 1.47, "bonded": "C to 1 Rh; O to 1 Rh; H to 1 Rh"}, "after": {"eV_against_the_top_on_the_structures_mesh": -0.9, "parting_O7–H8_Å": 2.61, "bonded": "C to 1 Rh; O to 2 Rh; H to 3 Rh"}}, "at_the_top": {"bonds_to_the_slab_Å": {"C5–Rh(s)": [2.13], "O7–Rh(s)": [2.11], "H8–Rh(s)": [1.71]}, "own_bonds_Å": {"C1–H2": 1.1, "C1–H3": 1.11, "C1–H4": 1.1, "C1–C5": 1.51, "C5–H6": 1.11, "C5–O7": 1.38}, "bader_charge_e": -0.2, "bader_charges_e": {"C1": 0.02, "H2": 0.02, "H3": 0.02, "H4": 0.02, "C5": 0.44, "H6": 0.04, "O7": -0.92, "H8": 0.17}, "work_function_eV": {"clean": 5.43, "with_it": 5.1}, "d_band_centre_of_the_bonded_atoms_when_clean_eV": -1.77, "largest_move_of_a_slab_atom_Å": 0.13, "wavenumbers_cm-1": "932i 70 139 183 208 224 317 416 514 575 794 869 993 1047 1101 1112 1279 1334 1407 1411 2839 2904 2962 3019", "structure_Å": "C1 0.00 0.00 3.03; H2 -0.23 -1.07 3.06; H3 0.25 0.34 4.05; H4 -0.90 0.55 2.70; C5 1.17 0.28 2.12; H6 2.07 -0.32 2.36; O7 1.52 1.62 2.05; H8 0.39 2.29 1.39; Rh(s) 0.80 -0.37 0.13; Rh(s) 2.16 1.95 0.07; Rh(s) -0.60 1.97 0.02"}}, "run_times": ["a search for a fragment's poses with the learned potential PET-MAD (72 atoms): 464 s on 16 vCPUs (AMD EPYC).", "a search for a step's saddles with the learned potential PET-MAD (72 atoms): 809 s on 16 vCPUs (AMD EPYC).", "rev-vdW-DF2 search for a saddle and its ends in our DFT code, with the learned potential PET-MAD choosing the steps, 2 runs (72 atoms): 570 to 873 s each on 16 vCPUs (AMD EPYC).", "rev-vdW-DF2 relaxation of a slab in our DFT code (64 atoms): 27 s on 16 vCPUs (AMD EPYC).", "rev-vdW-DF2 single point on a slab in our DFT code, with a search for lower electronic states, 3 runs (64 to 72 atoms): 18 to 371 s each on 16 vCPUs (AMD EPYC).", "r²SCAN+rVV10 single point on a slab in our DFT code, with a search for lower electronic states, 2 runs (64 to 72 atoms): 101 to 224 s each on 16 vCPUs (AMD EPYC).", "optB88-vdW single point on a slab in our DFT code, with a search for lower electronic states, 2 runs (64 to 72 atoms): 40 to 103 s each on 16 vCPUs (AMD EPYC).", "RPBE single point on a slab in our DFT code, with a search for lower electronic states, 2 runs (64 to 72 atoms): 29 to 61 s each on 16 vCPUs (AMD EPYC).", "searches for saddles and their ends with a learned potential, and not DFT (72 atoms): 18 s on one shared H100.", "rev-vdW-DF2 force constants of an adsorbate by finite differences in our DFT code, 2 runs (72 atoms): 541 to 646 s each on 16 vCPUs (AMD EPYC)."]}